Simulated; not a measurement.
{"formula": "Sr3MgAl", "space_group": "Cmcm", "property": "relaxed structure and formation energy", "method": {"name": "r²SCAN", "program": "dft", "known_error": "On alloys and other crystals with few anions or none in our tests, it missed measured formation enthalpies by 0.05 eV per atom and volumes by 1.5% on average. Its competing phases and elements may have used any of our builds. Put on one zero, their energies agreed within 0.13 meV per atom in nine of ten, but about one magnetic run in fifty ended in another state."}, "notes": ["A learned potential took the relaxation's first steps, and DFT finished it. No distortion of lower symmetry was looked for, except any that an order of spins or orbitals brings, so the crystal may be unstable against one.", "The hull is built from a list of measured and predicted phases of these elements, in the same method. Most of those were relaxed by a learned potential and then loosely by DFT, which in a few left the potential's cell as it was.", "The states at the Fermi level are averaged over about 0.1 eV.", "A label such as Sr1 counts that element's sites, in the structure's order.", "The formation energy is relative to fcc Sr (ferromagnetic in r²SCAN, unlike the real metal; the moments lower that metal by about 8 meV per Sr atom), hcp Mg and fcc Al.", "Our list of phases has no other structure of this formula, so none was compared."], "values": {"formation_energy_eV_per_atom": -0.078, "energy_above_hull_meV_per_atom": 60, "cohesive_energy_eV_per_atom": 2.22, "band_gap_eV": 0.0, "states_at_fermi_level_per_eV_per_atom": 0.69, "unenhanced_sommerfeld_coefficient_mJ_per_K2_per_mol_of_atoms": 1.62, "density_g_per_cm3": 2.77, "volume_Å3_per_atom": 37.71, "magnetic_order": "none", "dimensions_of_bonding": 3, "is_polar": false, "nearest_neighbours_Å": {"Sr–Mg": 3.49, "Sr–Al": 3.5}, "neighbours": {"Sr1": "2 Al at 3.50 Å, 2 Mg at 3.51 Å and 9 Sr (1 at 3.95, 4 at 4.09 and 4 at 4.42 Å)", "Sr2": "4 Mg (2 at 3.49 and 2 at 3.50 Å), 4 Al (2 at 3.51 and 2 at 3.52 Å) and 6 Sr (1 at 3.95, 1 at 3.96 and 4 at 4.09 Å)", "Sr3": "2 Al at 3.50 Å, 2 Mg at 3.51 Å and 9 Sr (1 at 3.96, 4 at 4.09 and 4 at 4.42 Å)", "Mg": "8 Sr (2 at 3.49, 2 at 3.50 and 4 at 3.51 Å)", "Al": "8 Sr (4 at 3.50, 2 at 3.51 and 2 at 3.52 Å)"}, "shortest_distances_of_other_pairs_Å": {"Mg–Al": 3.96}, "lowest_mixture_of_other_formulas": [{"formula": "Sr8Al7", "space_group": "P2_13", "share_of_atoms": 0.429, "formation_energy_eV_per_atom": -0.244, "structure_is_from": "the Materials Project"}, {"formula": "SrMg2", "space_group": "P6_3/mmc", "share_of_atoms": 0.3, "formation_energy_eV_per_atom": -0.111, "structure_is_from": "the Materials Project"}, {"formula": "Sr", "share_of_atoms": 0.271}], "energy_above_that_mixture_meV_per_atom": 60}, "structure": {"cell": {"a": 5.788, "b": 22.522, "c": 5.786}, "sites": [["Sr", "4c", 0, 0.0742, 0.25], ["Sr", "4c", 0, 0.2497, 0.25], ["Sr", "4c", 0, 0.4257, 0.25], ["Mg", "4c", 0, 0.6627, 0.25], ["Al", "4c", 0, 0.8386, 0.25]], "relaxed_in": "r²SCAN", "before_relaxation": {"source": "a calculated one from the Alexandria database", "space_group": "Cmcm", "cell": {"a": 5.78, "b": 22.349, "c": 5.773}, "sites": [["Sr", "4c", 0, 0.0728, 0.25], ["Sr", "4c", 0, 0.2496, 0.25], ["Sr", "4c", 0, 0.4267, 0.25], ["Mg", "4c", 0, 0.6618, 0.25], ["Al", "4c", 0, 0.8398, 0.25]]}}, "notes_on_the_results": {"notes": ["No moments survive from a start with parallel spins."]}, "run_times": {"relaxation_and_ground_state": ["The learned potential PET-MAD, first guess at the structure, which DFT may not use (10 atoms): 15 s on 4 vCPUs (AMD EPYC).", "r²SCAN single point, 3 runs (10 atoms): from 12 s (100 k-points, light settings) to 42 s (32 k-points, spin-polarised) on 4 vCPUs (AMD EPYC), summing to 74 s.", "r²SCAN relaxation, 2 runs (10 atoms): 13 s (100 k-points, 6 steps) and 16 s (280 k-points, 4 steps) on 16 vCPUs (AMD EPYC).", "r²SCAN single point with band energies (10 atoms, 128 k-points, bands at 102 k-points): 11 s on 16 vCPUs (AMD EPYC).", "Together these used 17 vCPU-minutes."]}}